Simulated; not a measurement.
{"formula": "RbKTe5", "space_group": "Cm", "property": "Bader charges", "method": {"name": "r²SCAN+rVV10, with Bader's analysis of the density", "program": "our DFT code", "known_error": "In our tests on over 100 crystals, our DFT code's and VASP's mean charges of an element differed by 0.01 e in the median, and by about 0.3 e at most, in perchlorates, where our DFT code's match a calculation with all the electrons."}, "notes": ["Sites are numbered by element in the order of the structure's list, and are given only where an element's atoms differ by 0.05 e or more.", "A Bader charge is not an oxidation state: in a salt it's usually smaller, and in an alloy it also counts how the atoms share the space.", "Our own script averages the atoms' charges, and gives any maximum of the density on a bond between two like atoms of a non-metal or metalloid to those atoms.", "The values leave out spin–orbit coupling."], "caution": "The crystal's structure or ground state is in some doubt; see the notes after the results.", "values": {"mean_charges_e": {"Rb": 0.78, "K": 0.82, "Te": -0.32}, "charges_of_unlike_sites_e": {"Te1": 0.05, "Te2": -0.41, "Te3": -0.41}, "mean_basin_volumes_Å3": {"Rb": 28.4, "K": 23.3, "Te": 42.4}}, "structure": {"cell": {"a": 11.378, "b": 9.008, "c": 5.764, "beta": 116.82}, "sites": [["Rb", "2a", 0, 0, 0], ["K", "2a", 0.3683, 0, 0.7104], ["Te", "2a", 0.6852, 0, 0.3556], ["Te", "4b", 0.0904, 0.2571, 0.5968], ["Te", "4b", 0.2802, 0.2533, 0.1196]], "relaxed_in": "r²SCAN+rVV10", "starting_structure": "a calculated one from the Open Quantum Materials Database"}, "ground_state": {"method": "r²SCAN+rVV10", "program": "our DFT code", "energy_above_hull_meV_per_atom": 0, "magnetic_order": "none"}, "notes_on_the_results": {"notes": ["The remaining notes are on the crystal's structure and ground state.", "In r²SCAN+rVV10, a gap as narrow as this crystal's is often half the real one, or less."]}, "run_times": {"this_property": ["Our DFT code, r²SCAN+rVV10 single point with Bader charges (7 atoms, 175 k-points): 37 s on 4 vCPUs (AMD EPYC)."]}}